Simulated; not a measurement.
{"formula": "CuInIBr3", "space_group": "P1", "property": "relaxed structure and formation energy", "method": {"name": "r²SCAN+rVV10", "program": "dft"}, "notes": ["A learned potential took the relaxation's first steps, and DFT finished it. No distortion of lower symmetry was looked for, except any that an order of spins or orbitals brings, so the crystal may be unstable against one.", "The values with spin–orbit coupling rest on a further run, with no atom moved. All the others leave it out.", "The hull is built from a list of measured and predicted phases of these elements, in the same method. Most of those were relaxed by a learned potential and then loosely by DFT, which in a few left the potential's cell as it was.", "In our tests the cohesive energies of 22 transition metals missed by 0.4 eV per atom on average, and a compound carries its elements' errors in proportion.", "A label such as Br1 counts that element's sites, in the structure's order.", "The formation energy is relative to fcc Cu, fcc In, solid I₂ and solid Br₂.", "Our list of phases has no other structure of this formula, so none was compared.", "r²SCAN binds monovalent Cu in halides too weakly against divalent Cu and the metal, by 0.3 to 0.5 eV for each Cu atom in our tests against measurement. So it makes the real CuCl, CuBr and CuI unstable, and halides with less Cu too stable.", "r²SCAN+rVV10 puts Cu's and Ag's filled d levels too high, so such a compound's gap is typically 1 to 2 eV too narrow, and can close."], "structure": {"cell": {"a": 5.758, "b": 5.817, "c": 6.942, "alpha": 66.6, "beta": 65.55, "gamma": 89.65}, "sites": [["Cu", "1a", 0, 0, 0], ["In", "1a", 0.7436, 0.2411, 0.5061], ["I", "1a", 0.1567, 0.6352, 0.2414], ["Br", "1a", 0.3556, 0.3692, 0.7655], ["Br", "1a", 0.617, 0.116, 0.245], ["Br", "1a", 0.871, 0.8623, 0.7626]], "relaxed_in": "r²SCAN+rVV10", "before_relaxation": {"source": "a calculated one from the Open Quantum Materials Database", "space_group": "P1", "cell": {"a": 6.102, "b": 6.175, "c": 7.054, "alpha": 65.77, "beta": 64.58, "gamma": 89.81}, "sites": [["Cu", "1a", 0, 0, 0], ["In", "1a", 0.7454, 0.2436, 0.5035], ["I", "1a", 0.1392, 0.6357, 0.2347], ["Br", "1a", 0.358, 0.347, 0.7685], ["Br", "1a", 0.6381, 0.122, 0.2394], ["Br", "1a", 0.8626, 0.8814, 0.7664]]}}, "values": {"formation_energy_eV_per_atom": -0.674, "energy_above_hull_meV_per_atom": 61, "cohesive_energy_eV_per_atom": 2.79, "band_gap_eV": 1.46, "gap_is_direct": true, "least_direct_gap_eV": 1.46, "density_g_per_cm3": 4.74, "volume_Å3_per_atom": 31.79, "magnetic_order": "none", "formation_energy_with_spin_orbit_eV_per_atom": -0.669, "band_gap_with_spin_orbit_eV": 1.41, "least_direct_gap_with_spin_orbit_eV": 1.41, "dimensions_of_bonding": 3, "is_polar": true, "nearest_neighbours_Å": {"Cu–Br": 2.44, "In–Br": 2.55, "Cu–I": 2.56}, "neighbours": {"Cu": "3 Br (2 at 2.44 and 1 at 2.45 Å) and 1 I at 2.56 Å [CuBr₃I tetrahedron, angles 106 to 113°]", "In": "3 Br at 2.55 Å and 1 I at 2.72 Å [InBr₃I tetrahedron]", "I": "1 Cu at 2.56 Å and 1 In at 2.72 Å (Cu–I–In 105°)", "Br1": "1 Cu at 2.44 Å and 1 In at 2.55 Å (Cu–Br–In 107°)", "Br2": "1 Cu at 2.45 Å and 1 In at 2.55 Å (Cu–Br–In 107°)", "Br3": "1 Cu at 2.44 Å and 1 In at 2.55 Å (Cu–Br–In 108°)"}, "lowest_mixture_of_other_formulas": [{"formula": "InBr3", "space_group": "C2/m", "share_of_atoms": 0.667, "formation_energy_eV_per_atom": -1.007, "structure_is_from": "the Materials Project"}, {"formula": "Cu4I5", "space_group": "I-4", "share_of_atoms": 0.3, "formation_energy_eV_per_atom": -0.215, "structure_is_from": "OQMD"}, {"formula": "Cu", "share_of_atoms": 0.033}], "energy_above_that_mixture_meV_per_atom": 61}, "notes_on_the_results": {"notes": ["Through its 1 I and 3 Br, Cu shares corners with 4 In. Through its 1 I and 3 Br, In shares corners with 4 Cu.", "No moments survive from a start with parallel spins.", "The band gap is direct, at Γ."], "on_the_method": {"known_error": "On compounds with a large volume per atom in our tests, it missed measured formation enthalpies by 0.06 eV per atom and volumes by 1.7% on average. Its competing phases and elements may have used any of our builds. Put on one zero, their energies agreed within 0.13 meV per atom in nine of ten, but about one magnetic run in fifty ended in another state."}}, "run_times": {"relaxation_and_ground_state": ["The learned potential PET-MAD, first guess at the structure, which DFT may not use (6 atoms): 11 s on 4 vCPUs (AMD EPYC).", "r²SCAN+rVV10 single point, 2 runs (6 atoms): 6 s (36 k-points) and 23 s (60 k-points, spin-polarised) on 4 vCPUs.", "r²SCAN+rVV10 single point (6 atoms, 240 k-points): 7 s on 16 vCPUs (AMD EPYC).", "r²SCAN+rVV10 relaxation (6 atoms, 60 k-points, 8 steps): 13 s on 16 vCPUs (Intel Xeon).", "r²SCAN+rVV10 single point with band energies (6 atoms, 4×4×4 k-mesh, bands at 196 k-points): 14 s on 16 vCPUs (Intel Xeon).", "r²SCAN+rVV10 single point with band energies (6 atoms, 4×4×4 k-mesh, bands at 7 k-points): 10 s on 4 vCPUs (Intel Xeon).", "r²SCAN+rVV10+SOC single point with band energies (6 atoms, 36 k-points, bands at 12 k-points): 15 s on 16 vCPUs (Intel Xeon).", "Together these used 16 vCPU-minutes."]}}